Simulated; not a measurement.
{"formula": "Rb3Rh2Br9", "space_group": "P6_3/mmc", "property": "lattice thermal conductivity", "of": {"temperature_K": 300}, "method": {"name": "the phonons' Boltzmann equation with three-phonon, four-phonon and isotope scattering, and wave-like tunnelling between branches, on forces from r²SCAN+rVV10", "program": "The DFT code, phono3py 4.13 and FourPhonon 1.3, with our own scripts for the force constants", "known_error": "In our test of r²SCAN near 300 K on 7 crystals with such strongly damped phonons, it was typically a factor of 1.4 from the measured value, and mostly too low."}, "notes": ["The crystal is taken as perfectly ordered, and any mixing of its elements on one kind of site, as in a solid solution, would usually lower the conductivity, and greatly if their masses differ widely.", "The conductivity is a mean over directions, for the perfect lattice as it is at 0 K, whether or not that survives to this temperature.", "The force constants were fitted to the forces in 46 randomly displaced supercells, with Born charges found by perturbation theory with r²SCAN.", "The strongest bonds set the cubic forces' share, which says little of a loosely held atom.", "The carriers' medians are weighted by the heat that each mode carries, and that of the free path needn't be the product of the other two. These medians follow whichever modes still carry the heat, so more scattering can raise them.", "Branches are counted from the lowest at each wavevector.", "The phonons' mesh has 243 wavevectors, and a listed mode's share of the heat is that of all its equivalent wavevectors together. The modes nearest Γ also stand for the longer waves that the mesh misses, so their shares, and those of the lowest frequencies, depend on the mesh. The four-phonon rates are sampled at random, so the lifetime and share of a mode that is scattered mostly that way can be far off.", "Tunnelling between branches is in the conductivity, and is left out of the shares of the heat and of the medians.", "An element's sites are numbered in the order in which the structure lists them.", "Wavevectors q are in the reciprocal axes of the conventional cell.", "The remaining notes are on the crystal's structure and ground state.", "In our tests on compounds of Rh, Ir, Pd, Pt or Au with oxygen or a halogen, the gap in r²SCAN+rVV10 was typically 30 to 50% narrower than HSE06's, which may itself be too wide."], "caution": "Some of these results are doubtful; see the notes after them.", "structure": {"cell": {"a": 7.25, "c": 18.469}, "sites": [["Rb", "2b", 0, 0, 0.25], ["Rb", "4f", "1/3", "2/3", 0.0687], ["Rh", "4f", "1/3", "2/3", 0.6637], ["Br", "6h", 0.5087, 0.0174, 0.25], ["Br", "12k", 0.172, 0.344, 0.589]], "relaxed_in": "r²SCAN+rVV10", "starting_structure": "a guess, made by putting other elements into another crystal's structure, and relaxing or resizing it with learned potentials"}, "values": {"conductivity_W_per_m_K": 0.36, "conductivity_by_axis_W_per_m_K": {"a": 0.35, "b": 0.35, "c": 0.38}, "isotopically_pure_conductivity_W_per_m_K": 0.36, "conductivity_in_100_nm_grains_W_per_m_K": 0.33, "conductivity_by_axis_within_one_100_nm_grain_W_per_m_K": {"a": 0.32, "b": 0.32, "c": 0.35}, "frequency_below_which_heat_is_carried_in_100_nm_grains_cm-1": {"50%": 23, "90%": 64}, "percent_of_heat_by_the_lowest_three_branches_in_100_nm_grains": 48, "lattice_thermal_diffusivity_mm2_per_s": 0.27, "isochoric_heat_capacity_MJ_per_m3_K": 1.33, "heat_carriers": {"median_free_path_nm": 6.6, "median_speed_km_per_s": 1.3, "median_lifetime_ps": 4.6, "percent_of_heat_capacity_that_carries_half_the_heat": 0.95}, "frequency_below_which_heat_is_carried_cm-1": {"50%": 20, "90%": 59}, "percent_of_heat_by_frequency_cm-1": {"0 to 20": 50, "20 to 40": 32, "40 to 60": 8, "60 to 80": 3, "80 to 100": 1, "100 to 120": 1, "over 120": 5}, "percent_of_heat_by_branch": {"1": 17, "2": 22, "3": 12, "4": 8, "5": 12, "6": 5, "7 to 84": 24}, "modes_that_carry_the_most_heat": [{"branch": 3, "at": "q = (1/9, 0, 0)", "equivalent_wavevectors": 6, "frequency_cm-1": 16, "speed_km_per_s": 2.6, "lifetime_ps": 14, "percent_of_heat": 7.8}, {"branch": 2, "at": "q = (1/9, 0, 1/3)", "equivalent_wavevectors": 12, "frequency_cm-1": 14, "speed_km_per_s": 1.6, "lifetime_ps": 16, "percent_of_heat": 6.0}, {"branch": 5, "at": "q = (1/9, 0, 1/3)", "equivalent_wavevectors": 12, "frequency_cm-1": 19, "speed_km_per_s": 2.0, "lifetime_ps": 7.0, "percent_of_heat": 4.5}, {"branch": 2, "at": "q = (1/9, 0, 0)", "equivalent_wavevectors": 6, "frequency_cm-1": 9, "speed_km_per_s": 1.5, "lifetime_ps": 26, "percent_of_heat": 4.4}, {"branch": 5, "at": "q = (0, 0, 1/3)", "equivalent_wavevectors": 2, "frequency_cm-1": 16, "speed_km_per_s": 2.5, "lifetime_ps": 15, "percent_of_heat": 3.0}, {"branch": 1, "at": "q = (1/9, 0, 1/3)", "equivalent_wavevectors": 12, "frequency_cm-1": 10, "speed_km_per_s": 1.3, "lifetime_ps": 9.9, "percent_of_heat": 2.7}, {"branch": 1, "at": "q = (2/9, 0, 1/3)", "equivalent_wavevectors": 12, "frequency_cm-1": 17, "speed_km_per_s": 1.7, "lifetime_ps": 7.7, "percent_of_heat": 2.6}, {"branch": 1, "at": "q = (2/9, 1/9, 1/3)", "equivalent_wavevectors": 24, "frequency_cm-1": 18, "speed_km_per_s": 1.4, "lifetime_ps": 5.9, "percent_of_heat": 2.6}], "heat_capacity_weighted_anharmonic_linewidth_percent_of_frequency": 6.3, "cubic_forces_at_classical_thermal_displacements_percent_of_harmonic": 22, "four_phonon_percent_of_heat_carrying_phonons_scattering": 21, "tunnelling_percent_of_conductivity": 28}, "ground_state": {"method": "r²SCAN+rVV10", "program": "dft", "energy_above_hull_meV_per_atom": 0, "magnetic_order": "none"}, "notes_on_the_results": {"notes": ["The conductivity would be 23% higher without four-phonon scattering, and 1% lower in the relaxation-time approximation.", "Our own correction for the longest sound waves, which phono3py's mesh samples poorly, gives 9% of the conductivity.", "The grains' walls are taken to scatter every phonon. The conductivity in grains includes 0.10 W/(m K) of tunnelling, which was calculated again with the walls' scattering added to the modes' widths. The values by axis within one grain include tunnelling.", "Tunnelling isn't calculated again for the mean values without four-phonon scattering and with one isotope of each element, but is held at 0.10 W/(m K).", "By the fitted force constants, the lowest optical mode at Γ is 15 cm⁻¹, moving the atoms mostly perpendicular to c, with 66% of its kinetic energy on Br (59% on Br2) and 27% on Rb (27% on Rb2); and the lowest mode of the waves that double the cell, at A, is 8 cm⁻¹, moving the atoms mostly perpendicular to c, with 62% of its kinetic energy on Br (45% on Br2 and 17% on Br1), 23% on Rb (17% on Rb2) and 15% on Rh. Under 40 cm⁻¹ the fit can be off by tens of cm⁻¹, and can hide a weak instability. A mode can be low because its atoms are heavy, so these shares needn't show which atom is held most loosely.", "At 300 K its phonons are strongly damped. Heat then also shifts their frequencies, which is left out, and can change the value by a third or more.", "A separate calculation of its harmonic spectrum, by frozen waves, found no imaginary mode at its own wavevectors."]}, "run_times": {"this_property": ["Drawing of randomly displaced supercells: 2 s on 4 vCPUs (AMD EPYC).", "r²SCAN+rVV10 single point, 50 runs: from 9 s (84 atoms, 3 k-points) to 2.9 min (140 atoms, 2×2×2 k-mesh) on 16 vCPUs, summing to 34 min.", "r²SCAN DFPT permittivity and Born charges with their ground state (28 atoms, 50 k-points, further k-points of its own for the field's response): 43 s on 16 vCPUs (Intel Xeon).", "phono3py and FourPhonon, phonon Boltzmann transport with three-phonon scattering and randomly sampled four-phonon processes, after a fit of force constants to given forces (28 atoms, 243 three-phonon q-points): 3.4 min on 16 vCPUs (Intel Xeon).", "Together these used 10 vCPU-hours."]}}